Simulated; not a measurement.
{"formula": "KLuW2O8", "space_group": "C2/c", "property": "sound speeds, the Debye temperature, and rough estimates of the thermal conductivity", "method": {"name": "Christoffel's equation for sound, starting from the crystal as relaxed in BLYP", "program": "dft", "run_in": "BLYP", "by_quantity": ["Debye temperature, longitudinal speed of sound, transverse speed of sound: BLYP, from the elastic constants"], "in_general": "The elastic constants, from strained cells in the ground state's own method, give the speeds and the Debye temperature. Cahill's model gives the conductivity of a glass, and Slack's formula a rough one for the crystal, with no scattering calculated and the anharmonicity guessed from Poisson's ratio. In our test on 51 measured crystals, with r²SCAN's elastic constants, Slack's was typically off by a factor of 2.6, either way. The ground state's own program gives the stresses. Our own scripts fit the elastic constants to them, and apply the published formulas."}, "caution": "Some of these results are doubtful; see the notes after them.", "structure": {"cell": {"a": 11.096, "b": 10.464, "c": 7.694, "beta": 131.71}, "sites": [["K", "4e", 0, 0.2051, 0.25], ["Lu", "4e", 0, 0.7761, 0.25], ["W", "8f", 0.1967, 0.4965, 0.2332], ["O", "8f", 0.0152, 0.3906, 0.9576], ["O", "8f", 0.1392, 0.0966, 0.701], ["O", "8f", 0.1916, 0.4255, 0.4419], ["O", "8f", 0.2051, 0.1476, 0.1139]], "relaxed_in": "BLYP", "starting_structure": "a measured one from the Crystallography Open Database"}, "values": {"longitudinal_sound_speed_of_a_polycrystal_in_km/s": 3.76, "shear_sound_speed_of_a_polycrystal_in_km/s": 1.69, "Debye_mean_of_the_sound_speeds_in_km/s": 1.73, "highest_sound_speed_in_any_direction_in_km/s": 4.83, "lowest_sound_speed_in_any_direction_in_km/s": 0.4, "acoustic_impedance_of_a_polycrystal_in_MRayl": 26.6, "Debye_temperature_from_the_elastic_constants_in_K": 214, "least_lattice_thermal_conductivity_at_300_K_by_Cahill's_model_in_W/(m_K)": 0.65, "lattice_thermal_conductivity_at_300_K_by_Slack's_formula_in_W/(m_K)": 0.3}, "notes_on_the_results": {"notes": ["Sound, from the elastic constants by the DFT code's BLYP: in a polycrystal 3.76 km/s lengthwise and 1.69 in shear, from a bulk modulus of 72.9 GPa, a shear modulus of 20.2 GPa and a density of 7.07 g/cm³. Its acoustic impedance is 26.6 MRayl.", "The three waves' speeds in km/s are 3.72, 2.56 and 0.67 along a; 4.53, 2.69 and 0.40 along b; 4.04, 2.34 and 2.28 along c. Over all directions they range from 0.40 to 4.83.", "Debye temperature: 214 K, from a mean speed of 1.73 km/s, which is over the single crystal's directions and weights the slowest waves most.", "Cahill's model gives 0.65 W/(m K) at 300 K for the conductivity that its lattice would have as a glass, which is roughly the least that it could have.", "Slack's formula gives 0.3 W/(m K) at 300 K, for 24 atoms in the primitive cell and a Grüneisen parameter of 2.34, which is only guessed from Poisson's ratio, 0.37. No scattering of phonons was calculated. That is under the value for a glass, so one of the two estimates has failed here."]}, "run_times": {"this_calculation": ["BLYP relaxation in a fixed cell for the elastic constants, 9 runs (24 atoms, 60 k-points): from 9 s (4 steps) to 39 s (6 steps) on 16 vCPUs, summing to 3.3 min."]}}